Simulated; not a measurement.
{"property": "XPS core-level shifts at a defect", "host": "4H-SiC", "formula": "SiC", "space_group": "P6_3mc", "defect": "an interstitial Rh", "symbol": "Rh_i(+3)", "charge": 3, "series": ["Core-level shifts of Rh in 4H-SiC", "Core-level shifts of the host's atoms around an interstitial guest in 4H-SiC"], "method": "Every value is calculated by DFT, and not measured, in the plane-wave PAW program VASP 6.6.1. The cell has 160 sites, on a lattice from r²SCAN in our DFT code, with one mean-value k-point, a cutoff of 410 eV and the PAW files C, Rh_pv and Si_GW. The start is the lowest state of this charge in an earlier search of many sites, shapes and spins, in r²SCAN and HSE06. Its relaxation is in the meta-GGA r²SCAN, as a closed shell. That state's bonds, charges and core levels are used to choose at most three atoms, within 5.5 Å of the defect. On that structure, r²SCAN, the screened hybrid HSE06 and the GGA PBEsol give each one's binding energy as the difference of two total energies (ΔSCF), without and with a whole core hole. Its electron leaves the cell, the valence electrons relax, and the atoms and the other core electrons are held. The hole has no spin, and there is no spin–orbit coupling. Such an energy holds a constant of the PAW file, so only its shift is given, from a reference in the same supercell. Our own code aligns each cell with the perfect one by its far atoms' core levels, and takes out the potential of a charged defect's images, as Kumagai and Oba's point charges (Phys. Rev. B 89, 195205) in the crystal's calculated static permittivity. Bader charges are from critic2, with the smooth valence density summed in the whole density's basins, so they can differ from all-electron ones. The warm-ups start from neutral atoms' density, which in a charged cell draws a harmless warning from VASP's mixer (BRMIX).", "definitions": "A positive shift is to a higher binding energy. It's that between two peaks of one sample, with one Fermi level, in the limit of few defects. A defect that moves the Fermi level also moves all the peaks together, which isn't counted. A charged defect's own potential is counted, with no screening by free carriers or by a nearby defect of the other sign. The initial-state part is from the Kohn–Sham core level in the ground state, and the screening part is the rest, which is negative where the electrons screen the hole better than at the reference. The final state is the one that an SCF with a closed shell reached, and there are no satellites, widths or intensities. Few atoms lie beside a dilute defect, so a shift doesn't show that its peak could be seen. A small v is a vacancy.", "lab_check": "This method missed its lab check, whose mark was a mean miss of 25%. On 36 shifts of a host's atom with one or two known bonds changed, r²SCAN's mean miss was 0.63 eV, or 56% of the measured shifts' mean size (59% in HSE06 and 52% in PBEsol). Of the 34 that were measured at 0.3 eV or more, it gave 33 the right sign and 1 almost no shift, but it gave the smaller shift of Si–H in silicon the wrong sign. All are lines of O, C, Si, Ge or As, so no metal's line was checked, and none was measured at a lone defect in a bulk crystal. They are of the same bond at a surface, at an interface or in a film, where its strain, screening and charge differ. Our shift was too large in 13 of the 14 where our defect was charged (mostly O–H), and too small in 15 of the 22 where it was neutral. On 6 shifts between two forms of a guest, mostly in heavily doped or implanted samples, r²SCAN's mean miss was 2.55 eV (89%), with every sign right. Most of that miss is from two shifts in SiO₂ between forms of opposite charge, which it made about 2.5 times too large.", "known_error": "In our tests in r²SCAN, a cell about twice as large moved 35 shifts at 16 charged defects by a mean 0.02 eV (1.5% of their mean size) and at most 0.08, and 12 shifts at 6 neutral ones by a mean 0.04 eV (6%) and at most 0.15, at a deep defect in silicon. A cutoff of 600 eV with harder PAW files for the light elements moved 20 shifts by a mean 0.01 eV (0.7%). Like atoms' core levels in the perfect cells differ by up to 0.04 eV, and mostly by under 0.01, so a shift of under 0.1 eV means little. Searching 47 defects again, with three times the random moves, found a state that was over 0.1 eV lower at 5 of their 154 stable charges (3%), all in oxides.", "notes": ["A list of an atom's neighbours stops at twelve or fourteen, and may skip mere contacts, so more atoms can lie within its range of lengths.", "In our tests on a few gas molecules, the frozen core of this PAW file for Si made Si 2p shifts about 10% larger than all-electron ΔSCF's in PySCF with bonds to F or Cl, and about 20% with bonds to O."], "lines": [{"line": "Rh 3d", "atom": "Rh1", "which": "the defect's own Rh", "neighbours_in_r²SCAN": "6 C at 2.16 to 2.20 Å and 6 Si at 2.18 to 2.67 Å", "Bader_charge_in_r²SCAN_e": 0.06, "against": "the line of Rh_i(-1) in the same crystal", "note": "With the hole the far atoms feel only part of the charge that they do of a hole in the perfect crystal (56% in r²SCAN and 52% in PBEsol). So some charge may have fallen towards that hole, or another final state may lie close by, and this shift is less sure.", "shift_eV": {"r²SCAN": 4.28, "HSE06": 4.82, "PBEsol": 3.86}, "agreement_between_methods": "The three methods agree on the sign. They span 0.96 eV, or 22% of their mean size.", "parts_in_r²SCAN_eV": {"initial_state": 4.4, "screening": -0.12}, "alignment_and_images_included_in_r²SCAN_eV": 1.32, "reference_sites_in_r²SCAN": [{"neighbours": "4 C at 2.07 to 2.11 Å and 6 Si at 2.26 to 2.30 Å", "Bader_charge_e": -1.01}]}, {"line": "Si 2p", "atom": "Si6", "which": "the Si whose bonds the defect changes most, or one of several such, which is on or near a site of its own, 2.2 Å from the nearest part of the defect", "neighbours_in_r²SCAN": "4 C at 1.76 to 2.01 Å and 1 Rh at 2.18 Å", "Bader_charge_in_r²SCAN_e": 2.66, "against": "the line of Si on the same kind of site in the perfect crystal", "shift_eV": {"r²SCAN": 1.97, "HSE06": 2.09, "PBEsol": 1.87}, "shift_from_the_mean_line_of_all_its_sites_eV": {"r²SCAN": 1.98, "HSE06": 2.11, "PBEsol": 1.89}, "agreement_between_methods": "The three methods agree on the sign. They span 0.22 eV, or 11% of their mean size.", "parts_in_r²SCAN_eV": {"initial_state": 2.17, "screening": -0.2}, "alignment_and_images_included_in_r²SCAN_eV": 1.11, "reference_sites_in_r²SCAN": [{"share": 0.5, "neighbours": "4 C at 1.88 to 1.89 Å", "Bader_charge_e": 2.74, "shift_from_the_mean_eV": -0.02}, {"is_this_atom's": true, "share": 0.5, "neighbours": "4 C at 1.89 to 1.90 Å", "Bader_charge_e": 2.73, "shift_from_the_mean_eV": 0.02}]}, {"line": "C 1s", "atom": "C9", "which": "the C whose bonds the defect changes most, or one of several such, which is on or near a site of its own, 2.2 Å from the nearest part of the defect", "neighbours_in_r²SCAN": "4 Si at 1.92 to 2.00 Å and 1 Rh at 2.20 Å", "Bader_charge_in_r²SCAN_e": -2.38, "against": "the line of C on the same kind of site in the perfect crystal", "shift_eV": {"r²SCAN": 2.09, "HSE06": 2.19, "PBEsol": 2.02}, "shift_from_the_mean_line_of_all_its_sites_eV": {"r²SCAN": 2.11, "HSE06": 2.22, "PBEsol": 2.05}, "agreement_between_methods": "The three methods agree on the sign. They span 0.17 eV, or 8% of their mean size.", "parts_in_r²SCAN_eV": {"initial_state": 2.44, "screening": -0.35}, "alignment_and_images_included_in_r²SCAN_eV": 1.1, "reference_sites_in_r²SCAN": [{"share": 0.5, "neighbours": "4 Si at 1.88 to 1.90 Å", "Bader_charge_e": -2.73, "shift_from_the_mean_eV": -0.03}, {"is_this_atom's": true, "share": 0.5, "neighbours": "4 Si at 1.89 Å", "Bader_charge_e": -2.73, "shift_from_the_mean_eV": 0.03}]}], "structure_in_r²SCAN": {"shape": "One Rh lies between the sites, with 6 C at 2.16 to 2.20 Å and 6 Si at 2.18 to 2.67 Å.", "largest_force_eV_per_Å": 0.02, "triplet_above_the_closed_shell_at_this_structure_and_k_point_eV": 1.53, "nearest_and_most_shifted_atoms": {"columns": "atom, x, y and z (Å from the defect's middle), Bader charge (e), and initial-state shift (eV; C 1s, Rh 3d and Si 2p) from its own site in the perfect crystal, or for one of the defect's own atoms from its reference", "rows": ["Rh1 0.000 0.000 0.000 +0.06 +4.40", "C2 1.537 0.890 1.231 -2.47 +2.19", "C3 -1.543 0.889 1.229 -2.47 +2.20", "C4 -0.006 -1.781 1.233 -2.47 +2.19", "Si5 -1.769 1.013 -0.763 +2.67 +2.16", "Si6 1.765 1.022 -0.763 +2.66 +2.17", "Si7 -0.008 -2.040 -0.762 +2.67 +2.15", "C8 1.538 -0.895 -1.297 -2.38 +2.43", "C9 0.001 1.781 -1.299 -2.38 +2.44", "C10 -1.544 -0.892 -1.296 -2.39 +2.42", "Si11 1.601 -0.927 1.921 +2.73 +1.42", "Si12 -0.001 1.855 1.922 +2.73 +1.42", "Si13 -1.610 -0.930 1.923 +2.73 +1.42", "Si14 3.103 -1.792 -0.644 +2.73 +1.12", "Si15 -0.001 3.586 -0.642 +2.73 +1.13", "Si16 -3.109 -1.795 -0.642 +2.73 +1.14"]}, "references": {"Rh_i(-1)": "One Rh lies between the sites, with 4 C at 2.07 to 2.11 Å and 6 Si at 2.26 to 2.30 Å."}, "primitive_cell_Å": ["3.0779 0.0000 0.0000", "-1.5390 2.6655 0.0000", "0.0000 0.0000 10.0772"], "supercell_matrix": [[0, 4, 0], [2, -1, -1], [-5, -2, 0]], "nearest_image_Å": 12.3}, "run_times": ["r²SCAN relaxation in VASP, with core levels and a triplet's single point, 2 runs (161 atoms): 436 to 596 s each on 16 vCPUs (AMD EPYC, Intel Xeon).", "r²SCAN relaxation of the perfect cell in VASP, with core levels and Bader charges (160 atoms): 369 s on 16 vCPUs (AMD EPYC).", "r²SCAN single point in VASP, and its Bader charges in critic2, 3 runs (160 to 161 atoms): 177 to 228 s each on 16 vCPUs (AMD EPYC).", "r²SCAN single points without a core hole and with each, in VASP, from a semilocal warm-up, 4 runs (160 to 161 atoms): 230 to 1,025 s each on 16 vCPUs (AMD EPYC, Intel Xeon).", "HSE06 single point without a core hole, in VASP, from a semilocal warm-up, 3 runs (160 to 161 atoms): 403 to 651 s each on 16 vCPUs (AMD EPYC, Intel Xeon).", "HSE06 single point with a core hole, in VASP, from a semilocal warm-up, 8 runs (160 to 161 atoms): 397 to 755 s each on 16 vCPUs (AMD EPYC).", "PBEsol single points without a core hole and with each, in VASP, from a semilocal warm-up, 4 runs (160 to 161 atoms): 191 to 264 s each on 16 vCPUs (AMD EPYC, Intel Xeon).", "PBEsol single point without a core hole, in VASP, from a semilocal warm-up (160 atoms): 72 s on 16 vCPUs (AMD EPYC)."]}